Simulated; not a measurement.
{"formula": "HfS2", "space_group": "R-3m", "property": "point defect", "of": {"defect": "interstitial S"}, "method": {"name": "DD-RSH-CAM supercell at one k-point, with the atoms held where r²SCAN+rVV10 left them after a search in PBEsol, and corrected for its size", "program": "VASP 6.6.1, with our DFT code for the band gap and the permittivities, and pydefect 0.10.1 for the correction", "known_error": "This sort of defect wasn't checked systematically, but donors' levels deeper than 0.1 eV were 0.4 eV from measured ones on average, and anion vacancies' 0.2 eV."}, "notes": ["Charges from +2 to −2 were calculated, in a supercell of 48 atoms whose images lie 9.6 Å apart. There, at one mean-value k-point, away from Γ, VASP relaxed 19 defect structures with PBEsol, and then, with r²SCAN+rVV10, the best at each charge that the defect held. A relaxation stops, often at its first step in the second functional, once it is predicted to gain under 4 meV more in the first or 8 meV in the second, and that gain is counted. One that runs out of steps may have up to 50 meV left. The size correction (after Kumagai and Oba) uses a static permittivity of 5 to 36 by axis.", "Only its likeliest places were calculated, so a lower one may have been missed. Only the nearest neighbours are listed, so longer bonds may be left out.", "The remaining notes are on the crystal's structure and ground state.", "The gap in r²SCAN+rVV10 is typically 20 to 30% too narrow, by our tests."], "caution": "Some of these results are doubtful; see the notes after them.", "structure": {"cell": {"a": 3.632, "c": 35.655}, "sites": [["Hf", "6c", 0, 0, 0.0824], ["S", "6c", 0, 0, 0.2106], ["S", "6c", 0, 0, 0.3755]], "relaxed_in": "r²SCAN+rVV10", "starting_structure": "a calculated one from the Alexandria database"}, "values": {"host_band_gap_eV": 2.06, "stable_charges": [2, 0, -2], "transition_levels": [{"charges": "+2/0", "above_valence_band_eV": 0.66, "below_conduction_band_eV": 1.39}, {"charges": "0/-2", "above_valence_band_eV": 1.96, "below_conduction_band_eV": 0.1}]}, "ground_state": {"method": "r²SCAN+rVV10", "program": "our DFT code", "energy_above_hull_meV_per_atom": 0, "magnetic_order": "none"}, "notes_on_the_results": {"notes": ["VASP then ran DD-RSH-CAM on five of the defect's structures and on the perfect cell, with the atoms held. Those are the states that were stable in r²SCAN or might become so, and the hybrid hasn't tested any other charge. The valence-band top is the perfect cell's highest level, moved by r²SCAN's step from its k-point to the true top, and the gap of 2.1 eV is DD-RSH-CAM's by our DFT code. These values leave out spin–orbit coupling, which hardly changes the ground state's gap. DD-RSH-CAM's share of exact exchange falls from 100% at short range to 14% at long range, which is the inverse of the crystal's electronic permittivity, and is half way between at 0.4 Å. Where a band edge is made of d levels whose shell isn't full, DD-RSH-CAM's gap can be far too wide: by 1 to 3 eV in the monoxides from MnO to NiO (Liu et al., 2020, J. Phys.: Condens. Matter 32, 015502). In our tests it is 0.7 eV too wide in TiO₂, whose shell is empty, and in LiCoO₂, whose cobalt has no moment, it is 6.5 eV where HSE06 gives 4.2.", "As the Fermi level rises through the gap, the defect's charge goes from +2 to 0, then −2. (+2/0) lies 0.66 eV above the valence-band top and 1.39 eV below the conduction-band bottom. It takes more than one electron at once (negative U), and there the charge +1 lies 0.41 eV higher. (0/−2) lies 1.96 eV above the valence-band top and 0.10 eV below the conduction-band bottom. It takes more than one electron at once (negative U), and there the charge −1 lies 0.76 eV higher.", "Counting from the valence-band top, the study from r²SCAN+rVV10's energies, in HSE06's gap of 1.8 eV, has (+2/0) at 0.53 eV; (0/−2) at 1.78 eV. That puts (+2/0) 1.29 eV and (0/−2) 0.03 eV below HSE06's conduction-band bottom.", "At a charge of −2, it has 3 Hf at 2.54 Å and 3 S at 2.66 Å. At a charge of 0, it has 1 S at 2.06 Å, and one S atom has moved 1.1 Å away from it. At a charge of +2, it has 2 S at 2.07 to 2.14 Å.", "At a charge of +2, DD-RSH-CAM leaves a force of 0.7 eV/Å, net of any in the perfect cell, on an atom, so that state might gain up to some tenths of an eV by relaxing.", "At a charge of +2 and 0 at least one starting structure didn't settle, or rearranged the whole cell, and is left out. That near the conduction-band bottom, and at so high a charge, (0/−2) may not lie in the gap at all, given the error of the correction for the cell's size. Not every starting structure settled in the search for a distortion that traps a hole at a charge of −2, so a lower state at a charge of −1 may have been missed."]}, "run_times": {"this_property": ["Our DFT code, r²SCAN DFPT permittivity and Born charges with their ground state (6 atoms, 128 k-points, further k-points of its own for the field's response): 44 s on 4 vCPUs (AMD EPYC).", "Our DFT code, RPA@r²SCAN dielectric matrix at one q-point with its ground state (6 atoms, 16 k-points, 1,219 empty bands, 150 eV screening cutoff): 18 s on 16 vCPUs (AMD EPYC).", "Our DFT code, DD-RSH-CAM single point (6 atoms, 128 k-points): 29 s on 16 vCPUs (AMD EPYC).", "Our DFT code, DD-RSH-CAM's screened stand-in single point with band energies, 2 runs (6 atoms, 128 k-points): 39 s (bands at 1 k-point) and 54 s (bands at 2 k-points) on 16 vCPUs (AMD EPYC).", "Our DFT code, r²SCAN single point, 2 runs (6 atoms): 6 s (100 k-points) and 9 s (338 k-points) on 4 vCPUs (AMD EPYC).", "Our DFT code, r²SCAN single point with band energies, 4 runs (6 atoms): from 6 s (100 k-points, bands at 39 k-points) to 9 s (100 k-points, bands at 61 k-points) on 4 vCPUs (AMD EPYC), summing to 29 s.", "Our DFT code, HSE06 single point with band energies, 2 runs (6 atoms, 128 k-points): 23 s (bands at 1 k-point) and 40 s (bands at 2 k-points) on 16 vCPUs (AMD EPYC).", "Our DFT code, r²SCAN DFPT Γ-point phonons, permittivity and Born charges with their ground state (6 atoms, 128 k-points, further k-points of its own for the field's response): 25 s on 16 vCPUs (AMD EPYC).", "pydefect, finite-size charge corrections, 25 runs: 2 to 6 s each on 4 vCPUs, summing to 75 s.", "Its runs, timed or not, include those on the perfect crystal, and the semilocal search for the defect's structures."]}}